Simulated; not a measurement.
{"formula": "C2H6N6", "space_group": "P2_1/c", "property": "Bader charges", "method": {"name": "r²SCAN+rVV10, with Bader's analysis of the density", "program": "our DFT code", "known_error": "In our tests on over 100 crystals, our DFT code's and VASP's mean charges of an element differed by 0.01 e in the median, and by about 0.3 e at most, in perchlorates, where our DFT code's match a calculation with all the electrons."}, "notes": ["Sites are numbered by element in the order of the structure's list, and are given only where an element's atoms differ by 0.05 e or more.", "A Bader charge is not an oxidation state: in a salt it's usually smaller, and in an alloy it also counts how the atoms share the space.", "Our own script averages the atoms' charges, and gives any maximum of the density on a bond between two like atoms of a non-metal or metalloid to those atoms.", "The remaining notes are on the crystal's structure and ground state.", "In a crystal of molecules, the gap in r²SCAN+rVV10 was typically 35 to 45% narrower than by G₀W₀ in our tests."], "caution": "The crystal's structure or ground state is in some doubt; see the notes after the results.", "values": {"mean_charges_e": {"C": 0.98, "H": 0.26, "N": -0.59}, "charges_of_unlike_sites_e": {"C1": 0.32, "C2": 1.64, "H1": 0.06, "H2": 0.44, "H3": 0.39, "H4": 0.08, "H5": 0.05, "H6": 0.56, "N1": -0.73, "N2": -0.95, "N3": -0.74, "N4": -0.9, "N5": -0.11, "N6": -0.12}, "mean_basin_volumes_Å3": {"C": 6.5, "H": 4.2, "N": 12.6}}, "structure": {"cell": {"a": 3.567, "b": 12.987, "c": 9.886, "beta": 95.29}, "sites": [["C", "4e", -0.0357, 0.0774, 0.1292], ["C", "4e", 0.3006, 0.7115, 0.238], ["H", "4e", 0.1142, 0.1356, 0.0755], ["H", "4e", 0.1725, 0.0094, 0.6361], ["H", "4e", 0.2042, 0.0614, 0.4065], ["H", "4e", 0.1476, 0.0117, 0.1528], ["H", "4e", 0.2806, 0.5519, 0.4364], ["H", "4e", 0.3735, 0.7375, 0.0232], ["N", "4e", 0.079, 0.5645, 0.1198], ["N", "4e", 0.1443, 0.6183, 0.2432], ["N", "4e", 0.385, 0.7259, 0.8442], ["N", "4e", 0.4002, 0.7411, 0.6257], ["N", "4e", 0.4544, 0.148, 0.8369], ["N", "4e", 0.4665, 0.1405, 0.708]], "relaxed_in": "r²SCAN+rVV10", "starting_structure": "a measured one from the Crystallography Open Database"}, "ground_state": {"method": "r²SCAN+rVV10", "program": "our DFT code", "energy_above_hull_meV_per_atom": 285, "magnetic_order": "none"}, "notes_on_the_results": {"notes": ["The remaining notes are on the crystal's structure and ground state.", "Its volume ends 7% smaller and its cell's a ends 8% shorter than in the measured structure from which it began. The calculation leaves out thermal and zero-point expansion."]}, "run_times": {"this_property": ["Our DFT code, r²SCAN+rVV10 single point with Bader charges (56 atoms, 84 k-points): 13 s on 16 vCPUs (AMD EPYC)."]}}